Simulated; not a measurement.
{"formula": "C8H8Cu3Na2O16", "space_group": "P-1", "property": "magnetic ordering temperature, exchange couplings and magnons", "method": {"name": "r²SCAN+U+rVV10 (U = 3 eV on Cu) fit to collinear orders' energies, with a classical Monte Carlo", "program": "The DFT code and UppASD 6.0.2", "known_error": "Our tests had too few crystals with such spins to give its error."}, "notes": ["These values belong to the calculated collinear order, which may well not be the real one, and another order would have others.", "The couplings are from the energies of collinear orders, with the relaxed crystal held. 15 runs were made, in cells of up to 74 atoms. The k-meshes have 12 to 27 points.", "Without a U, this fit gave KCuF₃ five times its measured temperature, so with spins on Cu its temperatures may be far too high.", "The model leaves out anisotropy, which can hold a collinear order against a small gain.", "The Curie–Weiss temperature is much rougher than an ordering temperature, and can have the wrong sign where couplings compete.", "A coupling's neighbours are the number of such pairs that an atom of its first site has, on average.", "With the same couplings, quantum spins S would have mean-field and Curie–Weiss temperatures (S + 1)/S times as large as these classical ones.", "With a U the couplings and magnons may still be too strong. Classical spins order too low, which can hide that in the temperature.", "An element's sites are numbered as they come in the structure.", "The remaining notes are on the crystal's structure and ground state.", "In our tests on ten oxides and oxychlorides of divalent Cu, the gap in r²SCAN with a U missed measured ones by 0.4 eV on average, and was from 1.0 too narrow to 0.4 too wide.", "r²SCAN+U+rVV10 can choose the wrong magnetic order, or give one to a crystal that really has none."], "caution": "The crystal's structure or ground state is in some doubt; see the notes after the results.", "values": {"curie_temperature_K": null, "mean_field_temperature_K": null, "curie_weiss_temperature_K": -72, "model_keeps_the_order": false, "magnon_bandwidth_meV": null, "mean_spins_with_what_they_induce_μB": {"Cu1": 1.0, "Cu2": 1.0}, "chief_couplings": [{"pair": "Cu2–Cu2", "distance_Å": 2.56, "neighbours": 1, "spins": "opposed", "J_meV": -28.9}, {"pair": "Cu1–Cu2", "distance_Å": 3.68, "neighbours": 2, "spins": "half opposed", "J_meV": 0.5}]}, "structure": {"cell": {"a": 7.543, "b": 7.492, "c": 8.66, "alpha": 112.27, "beta": 107.51, "gamma": 99.13}, "sites": [["Na", "2i", 0.4488, 0.2212, 0.4751], ["Cu", "1a", 0, 0, 0], ["Cu", "2i", 0.1156, 0.4635, 0.4184], ["H", "2i", 0.1713, 0.6836, 0.0494], ["H", "2i", 0.1821, 0.2313, 0.7534], ["H", "2i", 0.3605, 0.9809, 0.8512], ["H", "2i", 0.439, 0.4569, 0.1321], ["C", "2i", 0.1275, 0.3128, 0.6765], ["C", "2i", 0.2526, 0.8337, 0.7482], ["C", "2i", 0.265, 0.8287, 0.1695], ["C", "2i", 0.3237, 0.3732, 0.1557], ["O", "2i", -0.001, 0.3894, 0.7102], ["O", "2i", 0.0946, 0.7889, 0.7662], ["O", "2i", 0.1926, 0.2258, 0.016], ["O", "2i", 0.2007, 0.3214, 0.5651], ["O", "2i", 0.2077, 0.9842, 0.1866], ["O", "2i", 0.2979, 0.7273, 0.6235], ["O", "2i", 0.3381, 0.4354, 0.3165], ["O", "2i", 0.4192, 0.8371, 0.2801]], "relaxed_in": "r²SCAN+U+rVV10 (U = 3 eV on Cu)", "starting_structure": "a measured one from the Crystallography Open Database"}, "ground_state": {"method": "r²SCAN+U+rVV10", "program": "dft", "energy_above_hull_meV_per_atom": 152, "magnetic_order": "ferrimagnetic", "kind_of_order_is_decided_in_this_method": false}, "notes_on_the_results": {"notes": ["They are fitted to E = −Σ J e·e over pairs of unit vectors, so a positive J favours parallel spins. There are 7 couplings, out to 7.2 Å, which take in those of longer bonds. Of the couplings, 5 are too small to tell from none, and taken as none. The fit misses the energies by 0.05 meV per spin, where those energies span 20 meV per spin.", "All of one atom's couplings add up to: Cu1 0.00, Cu2 +28.9 meV. In such a sum each counts as positive where it favours this order. In the model, parallel spins lie 19 meV per spin above this order, with the structure held.", "Cooled in UppASD, the model ends in a spiral or canted state, 0.34 meV per spin below this order. That gain is 3.4% of the cooled state's energy. In that state the Cu1–Cu2 pairs at 3.68 Å that are opposed in this order have a mean cosine of +0.99.", "In a classical Monte Carlo (UppASD) it is disordered even at a twenty-fifth of the 112 K of mean field, so no ordering temperature or magnons are given. Its couplings of over a twentieth of the strongest join the spins only into small groups. In a ferrimagnet the Curie–Weiss temperature describes only the susceptibility far above the transition, and says little about the transition itself.", "The remaining notes are on the crystal's structure and ground state.", "Its volume ends 6% smaller than in the measured structure from which it began.", "The lowest calculated mixture of competing phases rests on the fitted energy of Cu, with which that metal's compounds are usually off by 0.1 eV for each of its atoms, and seldom by over 0.3. Alloys and other metal-rich compounds of Cu are left out in r²SCAN+U+rVV10, and one of them might lower the mixture.", "The magnetic order is undecided, since the lowest states are too close to rank with confidence.", "The gap depends on the order: in r²SCAN+U+rVV10 and on the same k-points, another state, with opposed spins and no net moment, has a gap that is 0.10 eV wider."]}, "run_times": {"this_property": ["r²SCAN+U+rVV10 single point, 15 runs (spin-polarised): from 16 s (37 atoms, 3×3×3 k-mesh) to 29 s (74 atoms, 12 k-points) on 16 vCPUs (AMD EPYC), summing to 5.0 min.", "UppASD, classical Heisenberg Monte Carlo temperature scan with the model's ground state (3 spins and 3 couplings per cell, supercells of some thousands of spins): 30 s on 16 vCPUs (AMD EPYC).", "Together these used 89 vCPU-minutes."]}}